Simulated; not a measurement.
{"series": "C between two crystals of Si-terminated CoSi2(111)", "what_changes": "its amount", "about": "These values are gathered from the members' own records, and the series may have further members that aren't given here. A pair of members is compared in the methods that have both. The methods disagree on it if two put it in opposite orders, each by more than any stated margin, and it's otherwise too close to tell if one is within that margin. Signs are counted likewise. A percentage is null where the mean size is within the margin. Agreement between methods doesn't show that they're right.", "quantities": [{"quantity": "the specific resistance at 300 K, in fΩ m²", "methods_and_checks": ["Landauer transmission at zero bias between perfect leads, by plane-wave DFT, with every method on one structure. The value is 1/G − (1/G₁ + 1/G₂)/2, where G₁ and G₂ are the ballistic conductances of the two leads alone. A join with foreign atoms is in the lowest form that was found with the conductors' faces free to rearrange, and not as a process would leave it. Leads of one conductor are aligned or twinned, so their clean join has no ordinary grain boundary and little or no resistance, whereas two conductors' has its own. Its values can differ twofold between nearly tied forms, or between repeats. This method missed its lab check. On sharp joins of 27 pairs of elemental metals, the main method differed from the resistances measured in cold, mostly sputtered multilayers by a factor of 1.8 on average, with 16 too high, and several off by over threefold. A magnet counted by a quarter of the sum of its two spins' resistances. Without the 4 pairs that mix most in those samples the mean factor was 1.6. Where two pairs' measurements differ by over 75%, it ordered them rightly 83% of the time. Through a layer of h-BN it was many orders of magnitude under the one measurement, whose transferred sheet may not have been in clean contact. We found no usable measurement for a conducting liner, a residue or a compound's join."], "members": [{"member": "about 3 C atoms per nm²", "note": "It has 3.3 per nm². From the bottom up, the repeat's layers of atoms around the C are 5 Si / 5 Co / 5 Si / 1 Co / 10 Si + 4 Co + 2 C (over 1.8 Å) / 5 Si / 5 Co / 5 Si, with 0.8, 0.7, 0.8, 1.6, 2.3, 0.7 and 0.8 Å between their mean heights. Those foreign atoms have 1 bond to each other. The plane there that the fewest bonds between the leads' atoms cross has 102% as many as in the lower crystal, counting a bond as fading from 2.37 to 2.65 Å. Other forms, in r²SCAN: 1.15 (0.07 J/m² higher) and 0.923 (0.09 J/m² higher).", "r²SCAN": 1.17, "PBEsol": 1.16, "LAK": 1.17}, {"member": "about 7.5 C atoms per nm²", "note": "It has 8.2 per nm². From the bottom up, the repeat's layers of atoms around the C are 5 Si / 5 Co / 5 Si / 9 Si + 4 C + 4 Co (over 2.4 Å) / 5 Co + 4 Si + 1 C (over 0.9 Å) / 5 Si / 5 Si / 5 Co, with 0.8, 0.7, 2.4, 2.6, 1.2, 1.5 and 0.8 Å between their mean heights. Those foreign atoms have 4 bonds to each other. The plane there that the fewest bonds between the leads' atoms cross has 93% as many as in the lower crystal, counting a bond as fading from 2.37 to 2.65 Å. Other forms, in r²SCAN: 0.886 (0.04 J/m² higher) and 1.78 (0.08 J/m² higher).", "r²SCAN": 1.02, "PBEsol": 0.991, "LAK": 1.04}, {"member": "about 12 C atoms per nm²", "note": "It has 11.4 per nm². From the bottom up, the repeat's layers of atoms around the C are 5 Si / 10 Si + 5 Co (over 1.7 Å) / 7 C + 4 Si + 2 Co (over 1.5 Å) / 5 Co + 5 Si (over 1.0 Å) / 5 Si / 5 Si, with 2.3, 2.5, 2.2, 1.2 and 1.5 Å between their mean heights. Those foreign atoms have 7 bonds to each other. The plane there that the fewest bonds between the leads' atoms cross has 71% as many as in the lower crystal, counting a bond as fading from 2.37 to 2.65 Å. Other forms, in r²SCAN: 2.36 (0.03 J/m² higher) and 2.44 (0.04 J/m² higher).", "r²SCAN": 2.85, "PBEsol": 2.65, "LAK": 3.04}], "agreement": {"margin": 0.02, "all methods": {"on_each_member's_sign": {"agree": 3, "disagree": 0}, "on_each_pair's_order": {"agree": 3, "disagree": 0}}, "PBEsol against r²SCAN": {"on_each_member's_sign": {"agree": 3, "disagree": 0}, "on_each_pair's_order": {"agree": 3, "disagree": 0}, "mean_difference": -0.0797, "mean_absolute_difference_as_percent_of_the_mean_size": 4.7, "mean_absolute_difference_in_changes_between_members_as_percent_of_their_mean_size": 10.4}, "LAK against r²SCAN": {"on_each_member's_sign": {"agree": 3, "disagree": 0}, "on_each_pair's_order": {"agree": 3, "disagree": 0}, "mean_difference": 0.07, "mean_absolute_difference_as_percent_of_the_mean_size": 4.2, "mean_absolute_difference_in_changes_between_members_as_percent_of_their_mean_size": 10.4}}}, {"quantity": "the least work of separation that was found, with the foreign atoms free to take either face, in J/m²", "methods_and_checks": ["Plane-wave DFT, at 0 K, with the other methods as single points. A join with foreign atoms is in the lowest form that was found with the conductors' faces free to rearrange, and not as a process would leave it. Leads of one conductor are aligned or twinned, so their clean join has no ordinary grain boundary and little or no resistance, whereas two conductors' has its own. Its values can differ twofold between nearly tied forms, or between repeats. The work of separation is the least that was found for a cut at the join, with the foreign atoms free to take any place on either face, so a fast crack may need more. The leads' atoms only relax after each such move, though that can rebuild a face. None comes from or goes to the bulk on parting, so the faces keep any vacancies of the join. Works of adhesion missed our lab check, on 12 similar pairs, nearly all with Cu. Clean cells at 0 K differed from the measurements, most of which were made hot, by 99% of their size on average (10 too high)."], "members": [{"member": "about 3 C atoms per nm²", "note": "It has 3.3 per nm². From the bottom up, the repeat's layers of atoms around the C are 5 Si / 5 Co / 5 Si / 1 Co / 10 Si + 4 Co + 2 C (over 1.8 Å) / 5 Si / 5 Co / 5 Si, with 0.8, 0.7, 0.8, 1.6, 2.3, 0.7 and 0.8 Å between their mean heights. Those foreign atoms have 1 bond to each other. The plane there that the fewest bonds between the leads' atoms cross has 102% as many as in the lower crystal, counting a bond as fading from 2.37 to 2.65 Å.", "r²SCAN": 3.26, "PBEsol": 3.35, "RPBE": 2.53}, {"member": "about 7.5 C atoms per nm²", "note": "It has 8.2 per nm². From the bottom up, the repeat's layers of atoms around the C are 5 Si / 5 Co / 5 Si / 9 Si + 4 C + 4 Co (over 2.4 Å) / 5 Co + 4 Si + 1 C (over 0.9 Å) / 5 Si / 5 Si / 5 Co, with 0.8, 0.7, 2.4, 2.6, 1.2, 1.5 and 0.8 Å between their mean heights. Those foreign atoms have 4 bonds to each other. The plane there that the fewest bonds between the leads' atoms cross has 93% as many as in the lower crystal, counting a bond as fading from 2.37 to 2.65 Å.", "r²SCAN": 2.79, "PBEsol": 2.9, "RPBE": 2.11}, {"member": "about 12 C atoms per nm²", "note": "It has 11.4 per nm². From the bottom up, the repeat's layers of atoms around the C are 5 Si / 10 Si + 5 Co (over 1.7 Å) / 7 C + 4 Si + 2 Co (over 1.5 Å) / 5 Co + 5 Si (over 1.0 Å) / 5 Si / 5 Si, with 2.3, 2.5, 2.2, 1.2 and 1.5 Å between their mean heights. Those foreign atoms have 7 bonds to each other. The plane there that the fewest bonds between the leads' atoms cross has 71% as many as in the lower crystal, counting a bond as fading from 2.37 to 2.65 Å.", "r²SCAN": 1.81, "PBEsol": 1.96, "RPBE": 1.29}], "agreement": {"margin": 0.05, "all methods": {"on_each_member's_sign": {"agree": 3, "disagree": 0}, "on_each_pair's_order": {"agree": 3, "disagree": 0}}, "PBEsol against r²SCAN": {"on_each_member's_sign": {"agree": 3, "disagree": 0}, "on_each_pair's_order": {"agree": 3, "disagree": 0}, "mean_difference": 0.117, "mean_absolute_difference_as_percent_of_the_mean_size": 4.5, "mean_absolute_difference_in_changes_between_members_as_percent_of_their_mean_size": 4.1}, "RPBE against r²SCAN": {"on_each_member's_sign": {"agree": 3, "disagree": 0}, "on_each_pair's_order": {"agree": 3, "disagree": 0}, "mean_difference": -0.643, "mean_absolute_difference_as_percent_of_the_mean_size": 24.6, "mean_absolute_difference_in_changes_between_members_as_percent_of_their_mean_size": 14.5}}}]}